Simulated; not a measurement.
{"formula": "NiTa4Te4", "space_group": "Pbam", "property": "magnetic ground state among collinear orders", "method": {"name": "r²SCAN+rVV10", "program": "dft", "known_error": "On metals of V to Ni other than oxides and halides in our tests, it told rightly whether a magnet has a net moment or is an antiferromagnet in 82 of 96, made strong magnets' net moments 14% too large on average, and gave moments to 13 of 22 that have no magnetic order. Its competing phases and elements may have used any of our builds. Put on one zero, their energies agreed within 0.13 meV per atom in nine of ten, but about one magnetic run in fifty ended in another state."}, "notes": ["The moments are spins alone, and a site's is that within a sphere whose radius is about 0.4 of its atom's shortest bond.", "A label such as Ta1 counts that element's sites, in the structure's order.", "The values with spin–orbit coupling rest on a further run, with no atom moved and the spins started along c. All the others leave it out.", "Moments that are too large can reverse the polarisation's sign, as they do in iron.", "In our tests, without rVV10, r²SCAN made most magnetic metals' net moments too large, a few by over half. A weak moment can be several times too large, and even a large one may not be real."], "caution": "Some of these results are doubtful; see the notes after them.", "structure": {"cell": {"a": 10.655, "b": 18.368, "c": 4.728}, "sites": [["Ni", "4e", 0, 0, 0.2501], ["Ta", "4g", 0.0621, 0.1204, 0], ["Ta", "4g", 0.2096, 0.9657, 0], ["Ta", "4h", 0.1046, 0.8902, 0.5], ["Ta", "4h", 0.1911, 0.061, 0.5], ["Te", "4g", 0.1703, 0.605, 0], ["Te", "4g", 0.1777, 0.8122, 0], ["Te", "4h", 0.1021, 0.2078, 0.5], ["Te", "4h", 0.1416, 0.4387, 0.5]], "relaxed_in": "r²SCAN+rVV10", "starting_structure": "a calculated one from the Materials Project"}, "values": {"magnetic_order": "ferromagnetic", "kind_of_order_is_decided_in_this_method": false, "net_moment_μB_per_formula_unit": 0.41, "magnetisation_T": 0.021, "site_moments_μB": {"Ni": 0.13, "Ta1": 0.05, "Ta2": 0.04, "Ta3": 0.05, "Ta4": 0.04}, "spin_polarisation_at_fermi_level_percent": -1, "with_spin_orbit": {"sizes_of_spin_moments_μB": {"Ni": 0.2}, "net_spin_moment_μB_per_formula_unit": 0.63}, "without_it_on_the_same_k_points": {"sizes_of_spin_moments_μB": {"Ni": 0.11}, "net_spin_moment_μB_per_formula_unit": 0.35}, "list_of_orders": [{"order": "parallel spins", "energy_meV_per_magnetic_atom": 0}, {"order": "no moments", "energy_meV_per_magnetic_atom": 0.6}, {"order": "spins opposed in half of the Ni–Ni pairs at 10.62 Å", "energy_meV_per_magnetic_atom": 2.3}]}, "ground_state": {"method": "r²SCAN+rVV10", "program": "dft", "energy_above_hull_meV_per_atom": 0}, "notes_on_the_results": {"notes": ["By their coarse meshes of k-points, the list's energies can be several meV off.", "The polarisation is averaged over about 0.1 eV, and is negative since it favours the minority spin.", "The magnetic order is undecided, since the lowest states are too close to rank with confidence. One of them has opposed spins and no net moment, and the values are for another. DFT often gives a metal weak moments that the real one lacks, so this one's may not be real.", "No state is clearly lower than this one, of those found from 15 collinear starts. The list's distances and energies, per Ni, are from rougher runs with fewer k-points, on the structure relaxed from parallel spins. With the two compared states relaxed and with the full k-points, the best other state (spins opposed in half of the pairs at 10.62 Å) lies 0.3 meV per Ni higher. One rougher run, whose opposed spins are slight within the atomic spheres, ended 0.5 meV per Ni below parallel spins, and isn't counted among the other states."]}}